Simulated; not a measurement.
{"formula": "CuScHfSe4", "space_group": "Imma", "property": "point defect", "of": {"defect": "Sc on Hf's site"}, "method": {"name": "HSE06 supercell at one k-point, with the atoms held where r²SCAN left them after a search in PBEsol, and corrected for its size", "program": "VASP 6.6.1, with our DFT code for the band gap and the permittivities, and pydefect 0.10.1 for the correction", "known_error": "This sort of defect wasn't checked systematically, but donors' levels deeper than 0.1 eV were 0.3 eV from measured ones on average, and anion vacancies' 0.5 eV; those tests had no host whose gap r²SCAN closes."}, "notes": ["Charges from +1 to −1 were calculated, in a supercell of 56 atoms whose images lie 10.9 Å apart. There, at one mean-value k-point, away from Γ, VASP relaxed eight defect structures with PBEsol, and then, with r²SCAN, the best at each charge that the defect held. A relaxation stops, often at its first step in the second functional, once it is predicted to gain under 4 meV more in the first or 8 meV in the second, and that gain is counted. One that runs out of steps may have up to 50 meV left. The size correction (after Kumagai and Oba) uses a static permittivity of 19 to 32 by axis, from our DFT code's perturbation theory with r²SCAN. That functional gives this crystal next to no gap, so the permittivity is a rough one, from a coarse k-mesh that avoids the points of high symmetry.", "Where Sc has a partly filled d or f shell, its levels are less sure, since its structures and spins come from semilocal functionals, and a hybrid too can misplace such a shell.", "A shallow level's depth isn't the hybrid's own, since the model takes its mass and permittivity from the study in r²SCAN.", "The values leave out spin–orbit coupling.", "The remaining notes are on the crystal's structure and ground state.", "r²SCAN puts Cu's and Ag's filled d levels too high, so such a compound's gap is typically 0.6 to 1.1 eV too narrow, and can close."], "caution": "Some of these results are doubtful; see the notes after them.", "structure": {"cell": {"a": 7.692, "b": 7.707, "c": 10.906}, "sites": [["Cu", "4e", 0, 0.25, 0.6198], ["Sc", "4a", 0, 0, 0], ["Hf", "4c", 0.25, 0.25, 0.25], ["Se", "8h", 0, 0.0066, 0.2494], ["Se", "8i", 0.2443, 0.25, 0.0062]], "relaxed_in": "r²SCAN", "starting_structure": "a calculated one from the Alexandria database"}, "values": {"host_band_gap_eV": 0.59, "stable_charges": [0, -1], "transition_levels": [{"charges": "0/-1", "above_valence_band_eV": 0.0, "below_conduction_band_eV": 0.59, "kind": "shallow acceptor"}]}, "ground_state": {"method": "r²SCAN", "program": "our DFT code", "energy_above_hull_meV_per_atom": 0, "magnetic_order": "none"}, "notes_on_the_results": {"notes": ["VASP then ran HSE06 on two of the defect's structures and on the perfect cell, with the atoms held. Those are the states that were stable in r²SCAN or might become so, with any other spin that lay lowest in PBEsol but that neither of the two could hold, and the hybrid hasn't tested any other charge. The valence-band top is the perfect cell's highest level, moved by r²SCAN's step from its k-point to the true top, and the gap of 0.6 eV is HSE06's by our DFT code.", "As the Fermi level rises through the gap, the defect's charge goes from 0 to −1. (0/−1) is shallow: no deeper state of its hole was found, and a hydrogen-like model with a calculated band mass of 0.36 free-electron masses binds it by under 0.01 eV. No positive state was found to be stable in the gap.", "Counting from the valence-band top, the study from r²SCAN's energies, in the same gap, has (0/−1) shallow, under 0.01 eV from the valence-band top by a hydrogen-like model.", "At a charge of −1, it has 6 Se at 2.69 to 2.72 Å, where Hf had 6 Se at 2.66 to 2.69 Å.", "In HSE06 some of the charge is in a band at a charge of 0, so that state is left out.", "These further numbers aren't settled. A state at a charge of 0 isn't counted, since some of the charge is in a band. If it is counted, then by HSE06's own states, at 0 and −1, (0/−1) lies 0.03 eV inside the valence band. The energy of so spread a hole depends on the cell. At its one k-point, the perfect crystal's highest filled level lies 0.22 eV below the valence-band top, and the hole gains up to 0.10 eV by exchange with itself.", "With so narrow a gap in r²SCAN the bands are far from parabolic, so the band mass is rough, and so is a shallow level's depth. Only the nearest neighbours are listed, so longer bonds may be left out.", "In r²SCAN the crystal's bands meet or nearly do, so its step to the valence-band top is rough."]}, "run_times": {"this_property": ["Our DFT code, r²SCAN single point (14 atoms, 3×3×3 k-mesh): 18 s on 4 vCPUs (Intel Xeon).", "Our DFT code, HSE06 single point, 2 runs (14 atoms, 48 k-points): 1.9 to 3.6 min each on 16 vCPUs (Intel Xeon).", "Our DFT code, HSE06 single point with band energies (14 atoms, 48 k-points, bands at 4 k-points): 4.6 min on 16 vCPUs (Intel Xeon).", "Our DFT code, r²SCAN single point with band energies (14 atoms, 4×4×4 k-mesh, bands at 4 k-points): 27 s on 4 vCPUs (Intel Xeon).", "Our DFT code, r²SCAN DFPT permittivity and Born charges with their ground state (14 atoms, 3×3×3 k-mesh): 7.3 min on 16 vCPUs (Intel Xeon).", "Our DFT code, r²SCAN DFPT Γ-point phonons with their ground state (14 atoms, 3×3×3 k-mesh): 34 min on 16 vCPUs (Intel Xeon).", "pydefect, finite-size charge corrections, 8 runs: 2 to 3 s each on 4 vCPUs, summing to 20 s.", "Its runs, timed or not, include those on the perfect crystal, and the semilocal search for the defect's structures."]}}